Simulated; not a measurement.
{"formula": "NdGaO3", "space_group": "Pnma", "property": "the phonon spectrum, its stability, and the vibrational entropy and zero-point energy", "method": {"name": "harmonic phonons, starting from the crystal as relaxed in r²SCAN", "program": "dft", "settings": {"functional": "PBEsol"}, "run_in": "PBEsol", "as_run": ["The crystal was first relaxed again in that method, from 11.57 to 11.52 Å³ per atom.", "The LO–TO splitting is from Born charges and ε∞ found by perturbation theory with PBEsol."], "by_quantity": ["standard entropy: PBEsol, harmonic, at 298 K, on the crystal relaxed again in that", "heat capacity: PBEsol, harmonic, at constant volume, at 298 K, on the crystal relaxed again in that", "highest phonon at Γ without LO–TO splitting: PBEsol, harmonic, on the crystal relaxed again in that"], "in_general": "Force constants come from frozen waves, after relaxing the crystal again if the functional is another, and the LO–TO splitting from Born charges. Anharmonicity is left out, so a structure that heat keeps stable can have imaginary modes. Soft modes depend strongly on the cell, and therefore on the functional. Nine in ten simple crystals' entropies lie within 6% of measured ones (76 tests; CRC Handbook; Robie and Hemingway, 1995). The DFT code gives the forces and Born charges. Our own scripts find the force constants and frequencies at the calculated wavevectors. phonopy interpolates between them, and the scripts sum over its modes.", "caveats": ["Our PAW files hold the 4f electrons of Nd in the core, as those of a trivalent ion, so its 4f moments and levels are left out unless a method treats that shell by name."]}, "notes": ["Harmonic phonons with PBEsol, by frozen waves at 8 distinct wavevectors, interpolated by phonopy from a superlattice that is at least 10 Å across. The crystal was first relaxed again in that method, from 11.57 to 11.52 Å³ per atom. The LO–TO splitting is from Born charges and ε∞ found by perturbation theory with PBEsol.", "Dispersion: every mode's frequency in cm⁻¹ along three lines from Γ, in the reciprocal axes of the conventional cell, up to the wave that doubles the primitive cell. A point with * is interpolated. At ζ = 0 the modes have the field of a long wave along that line."], "values": {"has_no_imaginary_phonon_by_PBEsol": true, "lowest_optical_phonon_at_Γ_(negative_if_imaginary)_by_PBEsol_in_cm⁻¹": 93, "highest_phonon_at_Γ_without_the_LO_shift_by_PBEsol_in_cm⁻¹": 668, "lowest_phonon_among_the_waves_that_double_the_cell_(negative_if_imaginary)_by_PBEsol_in_cm⁻¹": 66, "most_imaginary_phonon_(negative_or_0_if_there_is_none)_by_PBEsol_in_cm⁻¹": 0, "top_of_the_phonon_spectrum_by_PBEsol_in_cm⁻¹": 668, "mean_phonon_frequency_by_PBEsol_in_cm⁻¹": 320, "ratio_of_the_lowest_phonon_gap's_upper_edge_to_its_lower_(1_if_there_is_no_gap)_by_PBEsol": 1.05, "zero-point_energy_by_PBEsol_in_meV_per_atom": 59.4, "vibrational_entropy_at_298_K_by_PBEsol_in_J/(K·mol_of_atoms)": 20.9, "harmonic_heat_capacity_at_298_K_by_PBEsol_in_J/(K·mol_of_atoms)": 20.0}, "structure": {"cell": {"a": 5.516, "b": 7.721, "c": 5.433}, "sites": [["Nd", "4c", 0.0445, 0.25, 0.4893], ["Ga", "4a", 0, 0, 0], ["O", "4c", 0.4823, 0.25, 0.5802], ["O", "8d", 0.2117, 0.543, 0.7126]], "relaxed_in": "r²SCAN", "starting_structure": "a measured one from the Crystallography Open Database"}, "notes_on_the_results": {"notes": ["Structure in PBEsol: {\"group\": \"Pnma\", \"cell\": {\"a\": 5.531, \"b\": 7.703, \"c\": 5.41}, \"sites\": [[\"Nd\", \"4c\", 0.0498, 0.25, 0.4874], [\"Ga\", \"4a\", 0, 0, 0], [\"O\", \"4c\", 0.4803, 0.25, 0.5839], [\"O\", \"8d\", 0.2089, 0.545, 0.7098]]} Neighbours: Nd has 8 O at 2.35 to 2.72 Å [2 more O at 3.11 to 3.19 Å]. Ga has 6 O (4 at 1.98 and 2 at 2.00 Å) [GaO₆ octahedron]. O1 has 2 Ga at 1.98 Å (153° apart) and 2 Nd at 2.35 and 2.44 Å. O2 has 2 Ga at 1.98 and 2.00 Å (153° apart) and 3 Nd (1 at 2.38, 1 at 2.56 and 1 at 2.72 Å). The shortest Nd–Ga distance is 3.15 Å, Nd–Nd 3.77 Å and Ga–Ga 3.85 Å.", "Stability: no mode is imaginary at the wavevectors that were calculated, and the interpolation finds none between them, though it can miss a weak instability to a uniform strain.", "At Γ the optical modes are at 93, 100, 111, 117, 118, 145, 148, 158, 159, 164, 166, 174, 178, 179, 187, 212, 234, 236, 246, 248, 256, 262, 273, 281, 284, 287, 288, 294, 301, 315, 322, 339, 345, 347, 347, 358, 359, 377, 389, 390, 393, 422, 444, 451, 454, 461, 507, 516, 532, 533, 546, 554, 562, 577, 604, 643 and 668 cm⁻¹. That is without the field of a longitudinal wave, which raises no mode above the highest. No mode elsewhere is higher.", "On the zone's boundary, where a wave doubles the cell, the lowest mode at each point is 66 cm⁻¹ at q = (1/2, 0, 1/2), 71 cm⁻¹ at q = (0, 1/2, 0), 78 cm⁻¹ at q = (1/2, 1/2, 0), 78 cm⁻¹ at q = (0, 0, 1/2), 79 cm⁻¹ at q = (1/2, 0, 0), 81 cm⁻¹ at q = (0, 1/2, 1/2) and 84 cm⁻¹ at q = (1/2, 1/2, 1/2). The softest has 82% of its kinetic energy on Nd. Here q is in the reciprocal axes of the conventional cell.", "Branches, with each element's share of their kinetic energy: 56 from 0 to 577 cm⁻¹ (57% O, 21% Nd, 21% Ga); 4 from 604 to 668 cm⁻¹ (96% O). The gap between them is 27 cm⁻¹ wide, and the frequency of its upper edge is 1.05 times that of its lower edge.", "The mean frequency is 320 cm⁻¹. By element it is 138 for Nd, 234 for Ga and 409 for O. At 298 K the root-mean-square displacement along one axis, averaged over all directions, is 0.069 Å for Nd, 0.061 Å for Ga and 0.077 Å for O.", "The zero-point energy is 59.4 meV per atom, and the vibrational free energy, with it, is 30 meV per atom at 298 K, −62 at 600 K and −240 at 1000 K. At 298 K the entropy is 20.9 and the heat capacity at constant volume 20.0 J/(K·mol of atoms), which is 80% of 3R. These leave out anharmonicity and thermal expansion.", "Along (ζ, 0, 0), ζ = 0: 0 (×3), 93, 100, 111, 118, 118, 145, 148, 158, 159, 164, 166, 174, 178, 185, 187, 212, 234, 242, 246, 248, 256, 262, 273, 283, 284, 288, 294, 301, 313, 322, 339, 345, 347, 347, 358, 359, 377, 389, 390, 393, 412, 444, 451, 454, 461, 484, 507, 531, 532, 533, 554, 562, 577, 604, 621, 643, 668; ζ = 1/4*: 46, 55, 67, 97, 103, 113, 115 (×2), 130, 132, 139, 144, 167, 169, 178, 190, 192, 201, 227, 234, 235, 244, 252, 254, 262, 273, 274, 277, 287, 298, 299, 318, 319, 332, 346, 348, 349, 354, 362, 390, 395, 404, 423, 431, 434, 442, 465, 469, 486, 505, 512, 528, 532, 547, 559, 563, 624, 626, 640, 664; ζ = 1/2: 79 (×2), 93 (×2), 101 (×2), 116 (×2), 118 (×2), 133 (×2), 163 (×2), 202 (×2), 214 (×2), 223 (×2), 239 (×2), 250 (×2), 263 (×2), 270 (×2), 298 (×2), 303 (×2), 325 (×2), 343 (×2), 347 (×2), 396 (×2), 404 (×2), 426 (×2), 461 (×2), 482 (×2), 489 (×2), 518 (×2), 523 (×2), 553 (×2), 632 (×2), 652 (×2).", "Along (0, ζ, 0), ζ = 0: 0 (×3), 93, 100, 111, 117, 118, 145, 148, 158, 159, 164, 166, 174, 179, 187, 192, 212, 234, 236, 246, 248, 256, 273, 278, 281, 287, 288, 294, 301, 310, 315, 322, 339, 347, 347, 358, 359, 377, 389, 390, 393, 422, 444, 451, 454, 461, 502, 507, 516, 532, 537, 546, 554, 577, 604, 627, 643, 668; ζ = 1/4*: 38, 40, 64, 92, 93, 110, 118, 122, 139, 140, 150, 156, 161, 168, 174, 174, 199, 200, 217, 231, 233, 243, 243, 261, 265, 280, 282, 287, 291, 294, 299, 306, 310, 321, 335, 349, 350, 350, 364, 378, 388, 391, 412, 428, 442, 444, 455, 470, 499, 504, 513, 516, 539, 545, 557, 574, 608, 625, 650, 667; ζ = 1/2: 71 (×2), 73 (×2), 112 (×2), 122 (×2), 135 (×2), 138 (×2), 166 (×2), 172 (×2), 214 (×2), 225 (×2), 228 (×2), 250 (×2), 273 (×2), 282 (×2), 291 (×2), 304 (×2), 314 (×2), 338 (×2), 352 (×2), 373 (×2), 388 (×2), 438 (×2), 442 (×2), 463 (×2), 491 (×2), 509 (×2), 542 (×2), 566 (×2), 617 (×2), 661 (×2).", "Along (0, 0, ζ), ζ = 0: 0 (×3), 93, 100, 111, 117, 118, 145, 148, 158, 159, 164, 166, 178, 179, 186, 187, 212, 234, 236, 246, 256, 257, 262, 281, 284, 287, 288, 294, 298, 315, 322, 325, 345, 345, 347, 347, 358, 359, 389, 390, 393, 422, 444, 451, 454, 461, 507, 516, 532, 533, 544, 546, 554, 562, 604, 628, 643, 668; ζ = 1/4*: 46, 53, 85, 89, 99, 101, 116, 119, 129, 132, 135, 153, 166, 175, 180, 183, 194, 205, 223, 225, 240, 248, 252, 262, 265, 268, 277, 280, 286, 294, 298, 303, 313, 336, 341, 349, 350, 358, 358, 368, 400, 401, 414, 418, 420, 438, 448, 494, 505, 517, 522, 522, 535, 543, 543, 558, 630, 633, 641, 666; ζ = 1/2: 78 (×2), 88 (×2), 91 (×2), 119 (×2), 120 (×2), 140 (×2), 170 (×2), 203 (×2), 211 (×2), 219 (×2), 240 (×2), 248 (×2), 260 (×2), 269 (×2), 295 (×2), 296 (×2), 316 (×2), 352 (×2), 353 (×2), 388 (×2), 395 (×2), 402 (×2), 451 (×2), 480 (×2), 489 (×2), 521 (×2), 536 (×2), 551 (×2), 636 (×2), 657 (×2)."]}, "run_times": {"this_calculation": ["PBEsol single point, 23 runs (20 atoms): from 5 s (36 k-points) to 37 s (64 k-points) on 4 vCPUs, summing to 7.8 min.", "PBEsol single point, 60 runs (40 atoms, 32 k-points): 11 to 51 s each on 16 vCPUs, summing to 19 min.", "PBEsol relaxation (20 atoms, 36 k-points, 7 steps): 51 s on 4 vCPUs (Intel Xeon).", "PBEsol single point with band energies, 2 runs (20 atoms, 36 k-points): 10 s (bands at 15 k-points) and 15 s (bands at 72 k-points) on 4 vCPUs.", "PBEsol DFPT permittivity and Born charges with their ground state (20 atoms, 36 k-points, 144-point k-mesh for the field's response in a reduced basis): 99 s on 16 vCPUs (Intel Xeon).", "phonopy, phonon spectrum and thermal properties from given force constants (20 atoms): 7 s on 4 vCPUs (Intel Xeon).", "phonopy, phonon dispersion from given force constants (20 atoms): 2 s on 4 vCPUs (Intel Xeon).", "Together these used 6.2 vCPU-hours."]}}